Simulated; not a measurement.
{"formula": "Pu2O2Cl5", "space_group": "Cmmm", "property": "relaxed structure and formation energy", "method": {"name": "r²SCAN+U (U = 1 eV on Pu)", "program": "dft", "known_error": "On 18 oxides and halides of Np and Pu in our tests, each left out of the fit of its elements' energies, it missed measured formation enthalpies by 0.04 eV per atom on average, but, partly against estimated enthalpies, it put some halides 0.05 to 0.27 too low."}, "notes": ["A learned potential took the relaxation's first steps, and DFT finished it. No distortion of lower symmetry was looked for, except any that an order of spins or orbitals brings, so the crystal may be unstable against one.", "The values with spin–orbit coupling rest on a further run, with no atom moved and the spins started along c. All the others leave it out.", "The hull is built from a list of measured and predicted phases of these elements, in the same method. Most of those were relaxed by a learned potential and then loosely by DFT, which in a few left the potential's cell as it was.", "The energies of the metals with a U, and of O₂, F₂ and Cl₂, each have a shift that is fitted to measured formation enthalpies.", "The density takes Pu's mass number as 244.", "The states at the Fermi level are averaged over about 0.1 eV.", "A label such as Cl1 counts that element's sites, in the structure's order.", "The formation energy is relative to Pu's fitted energy, O₂'s fitted energy and Cl₂'s fitted energy.", "Our list of phases has no other structure of this formula, so none was compared.", "The moments on plutonium are the spins alone, without the orbital moment, which opposes the spin and is usually as large or larger. The real moments on plutonium, and their order, may be quite different, or they may vanish.", "Plutonium has no stable isotope, so this crystal is radioactive.", "The formation energy isn't corrected for spin–orbit coupling.", "r²SCAN+U can choose the wrong magnetic order, or give one to a crystal that really has none."], "caution": "Some of these results are doubtful; see the notes after them.", "structure": {"cell": {"a": 8.363, "b": 14.096, "c": 4.092}, "sites": [["Pu", "4i", 0, 0.1937, 0], ["O", "4j", 0, 0.1937, 0.5], ["Cl", "2a", 0, 0, 0], ["Cl", "8p", 0.1866, 0.3555, 0]], "relaxed_in": "r²SCAN+U (U = 1 eV on Pu)", "before_relaxation": {"source": "a calculated one, made by putting other elements into a structure from the Materials Project or the Crystallography Open Database and relaxing it with the learned potential PET-OMat", "space_group": "Cmmm", "cell": {"a": 8.432, "b": 13.847, "c": 4.074}, "sites": [["Pu", "4i", 0, 0.1982, 0], ["O", "4j", 0, 0.1989, 0.5], ["Cl", "2a", 0, 0, 0], ["Cl", "8p", 0.1894, 0.3589, 0]]}}, "values": {"formation_energy_eV_per_atom": -2.259, "energy_above_hull_meV_per_atom": 71, "band_gap_eV": 0.0, "states_at_fermi_level_per_eV_per_atom": 0.05, "unenhanced_sommerfeld_coefficient_mJ_per_K2_per_mol_of_atoms": 0.11, "density_g_per_cm3": 4.8, "volume_Å3_per_atom": 26.8, "magnetic_order": "ferromagnetic", "kind_of_order_is_decided_in_this_method": false, "net_moment_μB_per_formula_unit": 7.0, "band_gap_with_spin_orbit_eV": 0.0, "states_at_fermi_level_with_spin_orbit_per_eV_per_atom": 0.05, "dimensions_of_bonding": 3, "is_polar": false, "nearest_neighbours_Å": {"Pu–O": 2.05, "Pu–Cl": 2.71}, "neighbours": {"Pu": "2 O at 2.05 Å (180° apart) and 5 Cl (2 at 2.71, 1 at 2.73 and 2 at 2.76 Å) [PuO₂Cl₅ pentagonal bipyramid]", "O": "2 Pu at 2.05 Å (180° apart)", "Cl1": "2 Pu at 2.73 Å (180° apart)", "Cl2": "2 Pu at 2.71 and 2.76 Å (110° apart)"}, "lowest_mixture_of_other_formulas": [{"formula": "PuCl4", "space_group": "I4_1/a", "share_of_atoms": 0.556, "formation_energy_eV_per_atom": -2.027, "structure_is_by_analogy": true}, {"formula": "PuO2", "space_group": "Fm-3m", "share_of_atoms": 0.333, "formation_energy_eV_per_atom": -3.613, "structure_is_from": "the Materials Project"}, {"formula": "Cl2", "share_of_atoms": 0.111}], "energy_above_that_mixture_meV_per_atom": 71}, "notes_on_the_results": {"notes": ["Through its 2 O and 5 Cl, Pu shares edges with 2 Pu, and corners with 3 Pu.", "The relaxed crystal is itself among the listed phases, one built by analogy with a form of U₂O₂Cl₅.", "The magnetic order is undecided, since the lowest states are too close to rank with confidence.", "An order of the f orbitals shifts atoms by up to 0.03 Å, which is averaged out in the structure that is given.", "Occupations of the f shells' natural orbitals, out of 1 for each spin, with U = 1 eV on Pu: Pu, majority 0.99 × 3, 0.80, 0.20, 0.16, 0.15 and minority 0.18, 0.11, 0.10, 0.08, 0.05, 0.02 × 2. These 5f orbitals are found without spin–orbit coupling, which would mix them, so the real states are combinations of them.", "The electrons with a U may settle in several states, and this is the lowest that a search found in this cell. The orbitals with a U have less symmetry than the starting structure, and the atoms were free to follow.", "Its electrons could fill whole bands, but these overlap the next by at least 1.79 eV.", "The crystal comes out as a metal with its U, which suits insulators: a U favours moments, and an order of charges or orbitals that would open a gap can be missed."]}, "run_times": {"relaxation_and_ground_state": ["r²SCAN+U single point, 12 runs (9 atoms, spin-polarised): from 35 s (24 k-points, light settings) to 1.9 min (54 k-points) on 4 vCPUs (Intel Xeon), summing to 15 min.", "r²SCAN+U single point, 11 runs (spin-polarised, light settings): from 29 s (18 atoms, 60 k-points) to 2.1 min (36 atoms, 30 k-points) on 16 vCPUs, summing to 13 min.", "r²SCAN+U search for the lowest filling of the orbitals, 3 runs (9 atoms, 12 k-points, spin-polarised, light settings): 32 s to 3.1 min each on 4 vCPUs (Intel Xeon), summing to 5.5 min.", "r²SCAN+U relaxation, 5 runs (spin-polarised): from 1.8 min (9 atoms, 150 k-points, 6 steps) to 3.9 min (9 atoms, 360 k-points, 2 steps) on 16 vCPUs, summing to 14 min.", "r²SCAN+U single point with band energies, 2 runs (9 atoms, 360 k-points, spin-polarised): 91 s (bands at 19 k-points) and 2.5 min (bands at 164 k-points) on 16 vCPUs (Intel Xeon).", "r²SCAN+U single point with density of states (9 atoms, 72 k-points, 576-point k-mesh for the density of states, spin-polarised): 62 s on 16 vCPUs (Intel Xeon).", "r²SCAN+U+SOC single point with density of states (9 atoms, 72 k-points, 576-point k-mesh for the density of states): 4.8 min on 16 vCPUs (Intel Xeon).", "Together these used 11 vCPU-hours."]}}